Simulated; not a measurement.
{"formula": "BaYNiS3", "space_group": "Cmcm", "property": "plasma frequency and Fermi velocity", "method": {"name": "r²SCAN", "program": "The DFT code and BoltzTraP2 26.3.1", "known_error": "In our tests on 28 metals, its plasma frequencies missed the measured ones by 13% in the median and were mostly too high, most of all in the magnets Fe and FeSn, at 1.7 and 2.6 times the measured."}, "notes": ["BoltzTraP2 interpolated the bands from 313 irreducible k-points. The sums over the Fermi surface are at 300 K, without spin–orbit coupling. The plasma frequency is Drude's, unscreened. All electrons are taken to have one mean free path λ, which isn't calculated. Correlations that make electrons heavier are left out.", "These are the figures of the magnetic order that is given, and can change much with that order.", "The remaining notes are on the crystal's structure and ground state.", "Without a U, r²SCAN can turn an insulating sulfide or selenide with moments into a metal, as r²SCAN did GaV₄S₈ in our tests, though most such metals had no gap in HSE06 either.", "r²SCAN can give a metal moments that are too large, or that the real one lacks, and can choose the wrong order."], "caution": "Some of these results are doubtful; see the notes after them.", "values": {"plasma_frequency_eV": 1.12, "rms_fermi_velocity_1e5_m_per_s": 2.22, "resistivity_times_mean_free_path_1e-16_ohm_m2": 92.9, "lowest_plasma_frequency_eV": 0.03, "highest_plasma_frequency_eV": 1.93, "resistivity_times_mean_free_path_along_best_axis_1e-16_ohm_m2": 31.2, "resistivity_times_mean_free_path_along_worst_axis_1e-16_ohm_m2": null}, "structure": {"cell": {"a": 3.99, "b": 13.489, "c": 10.219}, "sites": [["Ba", "4c", 0, 0.2569, 0.25], ["Y", "4a", 0, 0, 0], ["Ni", "4c", 0, 0.5287, 0.25], ["S", "4c", 0, 0.9365, 0.25], ["S", "8f", 0, 0.3694, 0.5679]], "relaxed_in": "r²SCAN", "starting_structure": "a calculated one from the Alexandria database"}, "ground_state": {"method": "r²SCAN", "program": "dft", "energy_above_hull_meV_per_atom": 36, "magnetic_order": "antiferromagnetic", "kind_of_order_is_decided_in_this_method": false}, "notes_on_the_results": {"notes": ["The plasma frequency is 1.93 eV along a, 0.13 along b and 0.03 along c, with a root mean square of 1.12. On their own k-mesh, these sums have 0.22 states per eV and atom at the Fermi level.", "The resistivity times λ is 31.2 × 10⁻¹⁶ Ω m² along a, 3800 along b and 84000 along c, with a harmonic mean of 92.9. A product of over 999 isn't given as a value, since it is only rough, and the k-mesh's noise can make it far too low.", "A plasma frequency under 0.2 eV may be mostly the k-mesh's noise.", "Its free electrons move almost only along one direction. Such a metal often opens a gap by a Peierls distortion, which needs a larger cell or less symmetry than the relaxation allows.", "In this method it has few carriers, whose number rests on a slight overlap of the bands, so these figures are only rough.", "The remaining notes are on the crystal's structure and ground state.", "The magnetic order is undecided, since the lowest states are too close to rank with confidence.", "In its magnetic order, a distortion strains the crystal by up to 0.7% and shifts atoms by up to 0.05 Å, which is averaged out in the structure that is given."]}, "run_times": {"this_property": ["r²SCAN single point with band energies, 5 runs (24 atoms, 160 k-points, spin-polarised): from 70 s (bands at 43 k-points) to 4.4 min (bands at 320 k-points) on 16 vCPUs (AMD EPYC), summing to 15 min.", "BoltzTraP2, band interpolation and Boltzmann transport, 3 runs (24 atoms, 12 bands): from 2 s (43 irreducible k-points) to 4 s (313 irreducible k-points) on 4 vCPUs (AMD EPYC), summing to 8 s.", "Together these used 3.9 vCPU-hours."]}}